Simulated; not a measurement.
{"formula": "Ba2Sr(PO4)2", "space_group": "R-3m", "property": "phonon spectrum", "method": {"name": "harmonic phonons by finite displacements in r²SCAN", "program": "Our DFT code for the forces and phonopy 4.13 for the interpolation, with our own scripts for the force constants and sums", "known_error": "In our tests of r²SCAN, 11 of 136 crystals with a measured structure had an imaginary mode, and in 7 crystals whose lowest mode was at 20i to 73i cm⁻¹, VASP's lay within 9 cm⁻¹ of it."}, "notes": ["The force constants are from frozen waves at 4 distinct wavevectors, on a superlattice that is at least 11 Å across.", "The LO–TO splitting is from Born charges and ε∞ found by perturbation theory in our DFT code with r²SCAN.", "The optical frequencies at Γ are without the shift of the longitudinal modes.", "The zone's boundary is listed only where a wave doubles the cell.", "The dispersion's lines are in the reciprocal axes of the conventional cell, and run from Γ up to the wave that doubles the primitive cell. A point with * is interpolated, which is least sure for the lowest branches, and can make a real mode imaginary. At ζ = 0 the longitudinal modes have their shift for that direction.", "A negative frequency is an imaginary one.", "Wavevectors q are in the reciprocal axes of the conventional cell.", "The remaining notes are on the crystal's structure and ground state.", "The gap in r²SCAN is typically 20 to 30% too narrow, by our tests."], "caution": "Some of these results are doubtful; see the notes after them.", "values": {"has_imaginary_modes": true, "most_imaginary_frequency_cm-1": -31, "most_imaginary_at": "q = (0, 0, 3/2)", "highest_frequency_cm-1": 1156, "optical_frequencies_at_gamma_cm-1": [22, 22, 112, 112, 117, 123, 123, 161, 161, 162, 178, 181, 181, 182, 188, 193, 193, 205, 404, 404, 421, 421, 549, 549, 552, 558, 558, 600, 928, 936, 981, 981, 986, 986, 1066, 1069], "highest_longitudinal_frequency_at_gamma_cm-1": 1155, "frequencies_at_zone_boundary_cm-1": {"q = (0, 0, 3/2)": [-31, -31, 67, 67, 68, 68, 95, 131, 131, 140, 140, 163, 163, 181, 184, 184, 188, 188, 189, 215, 253, 409, 409, 417, 417, 547, 547, 560, 560, 588, 592, 930, 936, 979, 979, 989, 989, 1069, 1156], "q = (1/2, 0, 1/2)": [34, 64, 80, 82, 87, 100, 104, 118, 134, 140, 148, 149, 174, 179, 190, 190, 196, 219, 227, 230, 236, 404, 405, 413, 449, 547, 554, 560, 567, 575, 585, 924, 927, 978, 985, 1005, 1039, 1064, 1081], "q = (0, 1/2, 1)": [42, 57, 74, 77, 84, 108, 111, 122, 136, 142, 145, 159, 169, 177, 187, 193, 196, 220, 223, 228, 239, 400, 418, 425, 432, 545, 555, 562, 569, 571, 585, 924, 926, 979, 984, 1022, 1023, 1074, 1078]}, "dispersion_cm-1": {"(ζ, 0, 0)": {"ζ = 0": [0, 0, 0, 22, 65, 112, 112, 117, 123, 150, 161, 161, 162, 178, 181, 181, 182, 188, 193, 205, 265, 404, 404, 421, 421, 549, 552, 558, 558, 570, 600, 928, 936, 981, 981, 986, 1066, 1068, 1069], "ζ = 3/4*": [15, 61, 64, 66, 81, 92, 115, 119, 125, 131, 154, 157, 164, 183, 186, 187, 196, 202, 212, 216, 246, 407, 409, 415, 433, 548, 548, 560, 562, 580, 589, 924, 932, 979, 987, 997, 1017, 1063, 1117], "ζ = 1*": [-24, -24, 46, 46, 80, 87, 87, 127, 130, 130, 154, 162, 162, 181, 183, 183, 189, 190, 190, 211, 258, 408, 408, 418, 418, 547, 547, 559, 559, 582, 596, 930, 936, 979, 979, 988, 988, 1068, 1156], "ζ = 3/2": [42, 57, 74, 77, 84, 108, 111, 122, 136, 142, 145, 159, 169, 177, 187, 193, 196, 220, 223, 228, 239, 400, 418, 425, 432, 545, 555, 562, 569, 571, 585, 924, 926, 979, 984, 1022, 1023, 1074, 1078]}, "(ζ, ζ, 0)": {"ζ = 0": [0, 0, 0, 22, 65, 112, 112, 117, 123, 150, 161, 161, 162, 178, 181, 181, 182, 188, 193, 205, 265, 404, 404, 421, 421, 549, 552, 558, 558, 570, 600, 928, 936, 981, 981, 986, 1066, 1068, 1069], "ζ = 1/3*": [42, 47, 75, 88, 88, 107, 117, 128, 135, 143, 151, 153, 163, 174, 194, 207, 213, 215, 217, 222, 234, 400, 415, 423, 436, 542, 555, 564, 571, 574, 583, 924, 925, 984, 985, 1018, 1035, 1064, 1071], "ζ = 1/2": [42, 57, 74, 77, 84, 108, 111, 122, 136, 142, 145, 159, 169, 177, 187, 193, 196, 220, 223, 228, 239, 400, 418, 425, 432, 545, 555, 562, 569, 571, 585, 924, 926, 979, 984, 1022, 1023, 1074, 1078]}, "(0, 0, ζ)": {"ζ = 0": [0, 0, 0, 22, 22, 112, 112, 117, 123, 123, 161, 161, 162, 181, 181, 182, 188, 193, 193, 205, 270, 404, 404, 421, 421, 549, 549, 558, 558, 574, 600, 932, 936, 981, 981, 986, 986, 1066, 1155], "ζ = 3/4*": [-16, -16, 35, 35, 64, 96, 96, 123, 128, 128, 158, 162, 162, 182, 182, 182, 188, 191, 191, 209, 262, 406, 406, 419, 419, 548, 548, 559, 559, 579, 598, 931, 936, 980, 980, 988, 988, 1067, 1156], "ζ = 3/2": [-31, -31, 67, 67, 68, 68, 95, 131, 131, 140, 140, 163, 163, 181, 184, 184, 188, 188, 189, 215, 253, 409, 409, 417, 417, 547, 547, 560, 560, 588, 592, 930, 936, 979, 979, 989, 989, 1069, 1156]}}, "density_of_states": {"bin_width_cm-1": 100, "percent_of_modes": [14, 29, 10, 0, 10, 15, 0, 0, 0, 11, 9, 1], "percent_imaginary": 0.2}, "mean_frequency_cm-1": null, "zero_point_energy_meV_per_atom": null, "vibrational_entropy_J_per_K_mol_atoms": null, "isochoric_heat_capacity_J_per_K_mol_atoms": null}, "structure": {"cell": {"a": 5.547, "c": 20.773}, "sites": [["Ba", "6c", 0, 0, 0.2072], ["Sr", "3a", 0, 0, 0], ["P", "6c", 0, 0, 0.4035], ["O", "6c", 0, 0, 0.33], ["O", "18h", 0.1521, 0.8479, 0.5712]], "relaxed_in": "r²SCAN", "starting_structure": "a calculated one from the Materials Project"}, "ground_state": {"method": "r²SCAN", "program": "our DFT code", "energy_above_hull_meV_per_atom": 9, "magnetic_order": "none"}, "notes_on_the_results": {"notes": ["There are imaginary modes at 1 of the 4 wavevectors that were calculated. The lowest calculated mode is 31i cm⁻¹ at q = (0, 0, 3/2). It has 49% of its kinetic energy on Sr and 49% on O, and moves the atoms mostly perpendicular to c. O moves furthest. So the crystal would distort at 0 K, unless zero-point motion prevents it. Heat can make such a structure stable, which harmonic phonons can't show.", "The sums over the modes don't count as values, since they need every mode to be real. With every imaginary mode, which is 0.2% of all, taken as a real one of the same size, the sums over the zone give a mean frequency of 413 cm⁻¹, a zero-point energy of 76.8 meV per atom, and at 298 K an entropy of 22.6 and a heat capacity of 17.8 J/(K·mol of atoms). The lowest gap in the spectrum runs from 270 to 400 cm⁻¹."]}, "run_times": {"this_property": ["Our DFT code, r²SCAN single point, 13 runs (13 atoms, 4×4×4 k-mesh): 8 to 17 s each on 4 vCPUs (AMD EPYC), summing to 3.3 min.", "Our DFT code, r²SCAN single point, 32 runs (26 atoms, 32 k-points): 8 to 12 s each on 16 vCPUs (AMD EPYC), summing to 5.4 min.", "Our DFT code, r²SCAN DFPT permittivity and Born charges with their ground state (13 atoms, 4×4×4 k-mesh, further k-points of its own for the field's response): 9 s on 16 vCPUs (AMD EPYC).", "phonopy, phonon spectrum and thermal properties from given force constants (13 atoms): 3 s on 4 vCPUs (AMD EPYC).", "phonopy, phonon density of states from given force constants (13 atoms): 2 s on 4 vCPUs (AMD EPYC).", "phonopy, phonon dispersion from given force constants (13 atoms): 2 s on 4 vCPUs (AMD EPYC).", "Together these used 1.7 vCPU-hours."]}}